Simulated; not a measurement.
{"formula": "SrAu6Ge2", "space_group": "P4/mmm", "property": "optical response and colour of a metal", "method": {"name": "r²SCAN", "program": "dft", "known_error": "In our tests on 21 metals, its reflectance near 633 nm missed the measured one by 4 percentage points in the median, but by 19 to 28 in copper, TiN and AuAl₂, and in an earlier test by 38 in VN."}, "notes": ["The spectrum is that of independent particles, without local fields or spin–orbit coupling. The free electrons' damping isn't calculated, but taken as 0.1 eV. The transitions between bands are smeared by 0.1 eV, and their lifetimes, which would smooth peaks and dips, are left out.", "A reflectance is a flat surface's at normal incidence, and the colour is that of its mirror reflection in daylight. They and ε are means over polarisations. The film is free-standing and has that mean ε, and the sunlight is AM1.5G. The sphere is far smaller than the wavelength, and a value for a range is a mean over photon energy. The dip is the lowest clear local minimum from 390 to 750 nm, and its place is only rough.", "r²SCAN puts the filled d bands of Au too high, so any transitions from them begin too low, in a true metal by some tenths of an eV.", "The lowest plasmon is taken as the first energy at which ε₁ rises through zero with an ε₂ under 2, or under 5 if that zero is sharp. The strongest peak of energy loss can lie far higher. Over 8 eV ε₁ often grazes zero, so the plasmon can be many eV wide, and another zero could have counted. Its energy hasn't been tested against measurement."], "structure": {"cell": {"a": 4.594, "c": 8.445}, "sites": [["Sr", "1a", 0, 0, 0], ["Au", "1b", 0, 0, 0.5], ["Au", "1d", 0.5, 0.5, 0.5], ["Au", "4i", 0, 0.5, 0.2907], ["Ge", "2h", 0.5, 0.5, 0.1509]], "relaxed_in": "r²SCAN", "starting_structure": "a guess, made by putting other elements into a known structure and scaling its cell"}, "values": {"unscreened_plasma_energy_of_free_electrons_eV": 5.34, "least_unscreened_plasma_energy_over_polarisations_eV": 4.99, "polarisation_of_plasmon_and_onset": "none, as they are those of the mean ε", "lowest_plasmon_eV": 11.44, "interband_onset_eV": null, "reflectance_percent": {"450 nm": 59, "550 nm": 61, "633 nm": 61, "650 nm": 61}, "permittivity_at_633_nm": {"ε1": -5.3, "ε2": 19}, "dip_in_reflectance": {"wavelength_nm": 580, "reflectance_percent": 58}, "interband_ε2": {"0.5 eV": 38, "0.75 eV": 42, "1 eV": 31, "1.25 eV": 30, "1.5 eV": 23, "2 eV": 19, "3 eV": 12, "5 eV": 5.0}, "plasmonic_quality_−ε1/ε2_at_633_nm": 0.27, "colour_CIELAB": {"L*": 82, "a*": -3, "b*": 1, "C*": 3}, "sunlight_absorbed_by_an_opaque_piece_percent": 36, "daylight_through_a_10_nm_film_percent": 22, "width_of_hyperbolic_range_eV": 0.0, "absorption_of_a_small_sphere_in_water_um2_per_um3": {"400 to 700 nm": 17, "700 to 1350 nm": 5.4}, "mean_interband_ε2_from_800_to_2500_nm": 33}, "ground_state": {"method": "r²SCAN", "program": "dft", "energy_above_hull_meV_per_atom": 37, "magnetic_order": "none"}, "notes_on_the_results": {"notes": ["The free electrons' plasma energy is 5.34 eV (5.5 across c and 5.0 along c). The mean ε₁ first rises through zero at 6.15 eV, but with an ε₂ of 4.2 that is too damped to count as a plasmon. With such a loss a zero counts only if its width is under a fifth of its energy, and this one's width is more than that energy. The lowest zero that is sharp, or has little loss, is the plasmon at 11.44 eV.", "The mean ε₂ of the transitions between bands is already over 1 at 0.3 eV, the lowest energy that is looked at, so no onset is given. A clear window, in which it stays under 1 just above the plasmon, is looked for only where the plasmon lies under 5 eV.", "At 633 nm, by axis, ε is −1.9 + 22i across c and −12 + 15i along c. Depending on the polarisation, it reflects 57% across c and 68% along c, a contrast of 12 points by the unrounded values.", "The absorption of a small sphere of it in water has no strong, clear peak between 0.5 and 5 eV, but rises to 85 μm² per μm³ by 5 eV. The sphere's plasmon needs ε₁ near −3.5 and a small ε₂.", "From 5.77 eV to 7.07 eV, ε₁ is negative for one polarisation and positive for another, and that is the widest of several such stretches. But to count as hyperbolic it has to be larger in size than ε₂ in both, and no such range is 0.05 eV wide. Within that stretch it comes nearest at 6.00 eV, where ε is −0.46 + 4.2i across c and 0.39 + 4.1i along c."]}, "run_times": {"this_property": ["r²SCAN single point with independent-particle optics (9 atoms, 384 k-points, 192-point k-mesh for the optics, 136 bands, k·p interpolation between the k-points): 70 s on 4 vCPUs (AMD EPYC)."]}}